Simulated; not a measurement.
{"formula": "Ru2ZrSi", "space_group": "Fm-3m", "property": "band gap", "method": {"name": "HSE06, without phonons or spin–orbit coupling, but for the values that name the coupling", "program": "dft"}, "structure": {"cell": {"a": 6.176}, "sites": [["Ru", "8c", 0.25, 0.25, 0.25], ["Zr", "4a", 0, 0, 0], ["Si", "4b", 0.5, 0.5, 0.5]], "relaxed_in": "r²SCAN", "starting_structure": "a calculated one from the Materials Project"}, "values": {"band_gap_eV": 0.93, "gap_type": "indirect", "valence_top_at": "Γ", "conduction_bottom_at": "X", "least_direct_gap_eV": 1.01, "least_direct_gap_at": "Γ", "band_gap_with_spin_orbit_eV": 0.9}, "ground_state": {"method": "r²SCAN", "program": "dft", "energy_above_hull_meV_per_atom": 0, "band_gap_eV": 0.4, "magnetic_order": "none"}, "notes_on_the_results": {"notes": ["The gap with spin–orbit coupling is HSE06's, less the 0.03 eV that the coupling takes from the gap in r²SCAN on this structure."], "on_the_method": {"known_error": "In our tests on 13 compounds of Ru, Rh or Os without moments, to which it gave under 2.3 eV, HSE06's gap was always wider than the measured one, by 0.35 eV on average."}}, "run_times": {"this_property": ["HSE06 single point (4 atoms, 6×6×6 k-mesh): 6 s on 16 vCPUs (AMD EPYC).", "r²SCAN+SOC single point with band energies (4 atoms, 6×6×6 k-mesh, with a search for the band edges over many further k-points): 7 s on 4 vCPUs (AMD EPYC).", "Together these used 2.1 vCPU-minutes.", "Of these, the runs added for a study of the band edges with spin–orbit coupling (methods run: r²SCAN+SOC) used 28 vCPU-seconds.", "A calculation may also rest on runs that weren't added for it."]}}